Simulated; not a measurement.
{"formula": "BeSeO3·H2O", "space_group": "P2_12_12_1", "property": "point defect", "of": {"defect": "Mg on Be's site"}, "method": {"name": "HSE06 supercell at one k-point, with the atoms held where r²SCAN left them after a search in PBEsol, and corrected for its size", "program": "VASP 6.6.1, with our DFT code for the band gap and the permittivities, and pydefect 0.10.1 for the correction"}, "notes": ["Charges from +2 to −2 were calculated, in a supercell of 128 atoms whose images lie 11.2 Å apart. There, at one mean-value k-point, away from Γ, VASP relaxed 19 defect structures with PBEsol, and then, with r²SCAN, the best at each charge that the defect held. A relaxation stops, often at its first step in the second functional, once it is predicted to gain under 4 meV more in the first or 8 meV in the second, and that gain is counted. One that runs out of steps may have up to 50 meV left. The size correction (after Kumagai and Oba) uses a static permittivity of 4.4 to 6.1 by axis.", "An electron that might trap itself beside it wasn't sought.", "The remaining notes are on the crystal's structure and ground state.", "The gap in r²SCAN is typically 20 to 30% too narrow, by our tests."], "caution": "Some of these results are doubtful; see the notes after them.", "values": {"stable_charges": null, "transition_levels": null}, "structure": {"cell": {"a": 5.593, "b": 7.524, "c": 7.819}, "sites": [["Be", "4a", 0.114, 0.2383, 0.2323], ["H", "4a", 0.1325, 0.5918, 0.5588], ["H", "4a", 0.2269, 0.5381, 0.1845], ["Se", "4a", 0.2077, 0.0842, 0.5764], ["O", "4a", 0.091, 0.0874, 0.0836], ["O", "4a", 0.1614, 0.767, 0.2117], ["O", "4a", 0.21, 0.8302, 0.8841], ["O", "4a", 0.2336, 0.4152, 0.142]], "relaxed_in": "r²SCAN", "starting_structure": "a calculated one from the Materials Project"}, "ground_state": {"method": "r²SCAN", "program": "our DFT code", "energy_above_hull_meV_per_atom": 0, "magnetic_order": "none"}, "notes_on_the_results": {"notes": ["VASP then ran HSE06 on four of the defect's structures and on the perfect cell, with the atoms held. Those are the states that were stable in r²SCAN or might become so, and the hybrid hasn't tested any other charge. The valence-band top is the perfect cell's highest level, moved by r²SCAN's step from its k-point to the true top, and the gap of 6.6 eV is HSE06's by our DFT code.", "Its levels in HSE06 aren't settled, since the study in r²SCAN, with self-interaction taken out, traps a hole on it, and the hybrid binds it less than that study does, and by under 0.6 eV if at all, on a structure from that study.", "Counting from the valence-band top, the study from r²SCAN's energies, in the same gap, has (+1/0) at 0.78 eV; (0/−1) at 4.76 eV; (−1/−2) at 4.93 eV. That study's energy at a charge of +1 isn't plain r²SCAN's, whose self-interaction tends to spread a carrier. The trapped hole's energy is taken from its orbital, as calculated in the same structure without that carrier. Not all of that study's levels are settled.", "These further numbers aren't settled. By HSE06's own states, at +1, 0, −1 and −2, (+1/0) lies 0.05 eV above the valence-band top, and (0/−2) lies 1.60 eV below the conduction-band bottom."], "on_the_method": {"known_error": "This sort of defect wasn't checked systematically, but donors' levels deeper than 0.1 eV were 0.3 eV from measured ones on average, and anion vacancies' 0.5 eV."}}, "run_times": {"this_property": ["Our DFT code, r²SCAN single point (32 atoms, 36 k-points): 30 s on 4 vCPUs (Intel Xeon).", "Our DFT code, HSE06 single point with band energies (32 atoms, 16 k-points, bands at 1 k-point): 62 s on 16 vCPUs (AMD EPYC).", "Our DFT code, r²SCAN single point with band energies (32 atoms, 54 k-points, bands at 4 k-points): 25 s on 4 vCPUs (AMD EPYC).", "Our DFT code, r²SCAN DFPT Γ-point phonons, permittivity and Born charges with their ground state (32 atoms, 36 k-points, further k-points of its own for the field's response): 80 s on 16 vCPUs (AMD EPYC).", "pydefect, finite-size charge corrections, 26 runs: 2 to 6 s each on 4 vCPUs (AMD EPYC), summing to 76 s.", "Its runs, timed or not, include those on the perfect crystal, and the semilocal search for the defect's structures."]}}